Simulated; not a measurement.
{"formula": "MgRh4ZnAl2", "space_group": "P4/mmm", "property": "plasma frequency and Fermi velocity", "method": {"name": "r²SCAN", "program": "The DFT code and BoltzTraP2 26.3.1", "known_error": "In our tests on 28 metals, its plasma frequencies missed the measured ones by 13% in the median and were mostly too high, most of all in the magnets Fe and FeSn, at 1.7 and 2.6 times the measured."}, "notes": ["BoltzTraP2 interpolated the bands from 189 irreducible k-points. The sums over the Fermi surface are at 300 K, without spin–orbit coupling. The plasma frequency is Drude's, unscreened. All electrons are taken to have one mean free path λ, which isn't calculated. Correlations that make electrons heavier are left out."], "structure": {"cell": {"a": 4.239, "c": 6.003}, "sites": [["Mg", "1a", 0, 0, 0], ["Rh", "4i", 0, 0.5, 0.2546], ["Zn", "1d", 0.5, 0.5, 0.5], ["Al", "1b", 0, 0, 0.5], ["Al", "1c", 0.5, 0.5, 0]], "relaxed_in": "r²SCAN", "starting_structure": "a calculated one from the Open Quantum Materials Database"}, "values": {"plasma_frequency_eV": 5.94, "rms_fermi_velocity_1e5_m_per_s": 8.32, "resistivity_times_mean_free_path_1e-16_ohm_m2": 12.0, "lowest_plasma_frequency_eV": 5.6, "highest_plasma_frequency_eV": 6.1, "resistivity_times_mean_free_path_along_best_axis_1e-16_ohm_m2": 11.4, "resistivity_times_mean_free_path_along_worst_axis_1e-16_ohm_m2": 13.4}, "ground_state": {"method": "r²SCAN", "program": "dft", "energy_above_hull_meV_per_atom": 0, "magnetic_order": "none"}, "notes_on_the_results": {"notes": ["The plasma frequency is 6.10 eV in the ab plane and 5.60 along c, with a root mean square of 5.94. On their own k-mesh, these sums have 0.26 states per eV and atom at the Fermi level.", "The resistivity times λ is 11.4 × 10⁻¹⁶ Ω m² in the ab plane and 13.4 along c, with a harmonic mean of 12.0."]}, "run_times": {"this_property": ["r²SCAN single point with band energies, 2 runs (8 atoms, 392 k-points): 12 s (bands at 75 k-points) and 15 s (bands at 189 k-points) on 4 vCPUs (AMD EPYC).", "r²SCAN single point with band energies (8 atoms, 392 k-points, bands at 320 k-points): 10 s on 16 vCPUs (AMD EPYC).", "BoltzTraP2, band interpolation and Boltzmann transport, 2 runs (8 atoms): 10 s (6 bands, 189 irreducible k-points) and 12 s (7 bands, 75 irreducible k-points) on 4 vCPUs (AMD EPYC).", "Together these used 5.9 vCPU-minutes."]}}